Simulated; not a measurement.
{"formula": "Hf2NiSi3", "space_group": "Fmmm", "property": "orbital make-up of the electronic states", "method": {"name": "r²SCAN, with Löwdin's projections of the states", "program": "our DFT code", "known_error": "In our tests on 61 crystals, our DFT code and VASP agreed within 0.05 eV on a centre and 1 point on a share nine times in ten, but another choice of orbitals often changes a share by 10 to 60% of itself, and typically moves a centre by 0.1 eV, or by 0.3 for an early metal's d and 0.7 for a metal's p."}, "notes": ["Our DFT code projects the states on free atoms' orbitals, made orthogonal by Löwdin's method, and our own script averages over energy, so counts and shares are approximate.", "A shell's centre is the mean energy of the middle 80% of its filled states, over all its element's atoms, and its marks are the means around their 10% and 90% points. Its count includes its share of the bonds, so a formally empty shell has one too.", "Energies are from the Fermi level, and states are counted down to −12 eV, or −17 for Hf 5d and Si 3p. A shell may have gaps between its marks, so its centre is a mean and needn't be a level. Weight in a distant band can pull a mark far out, and the centre too.", "Densities of states are of both spins, and are converged to about 5%, except beside narrow peaks and in dips. Those at the Fermi level are averaged over about 0.1 eV, so beside a steep edge they take in its tail.", "The rest of the states lies in shells that aren't named, such as most elements' outer s, or in no orbital, as between the atoms. Most metals' empty p shells aren't projected on, so their neighbours' counts and shares take in part of that weight.", "These states are calculated without spin–orbit coupling, which would split Hf 5d."], "values": {"filled_shells": {"Hf 5d": {"electrons_per_atom": 3.3, "centre_eV": -3.12, "lower_mark_eV": -8.1, "upper_mark_eV": -0.6}, "Ni 3d": {"electrons_per_atom": 8.9, "centre_eV": -2.88, "lower_mark_eV": -4.6, "upper_mark_eV": -1.5}, "Si 3p": {"electrons_per_atom": 3.0, "centre_eV": -4.76, "lower_mark_eV": -8.9, "upper_mark_eV": -1.9}}, "states_at_the_fermi_level_per_eV_per_atom": 0.17, "mean_states_per_eV_per_atom_in_ranges_from_the_fermi_level": {"−1.5 to 0 eV": 0.36, "−0.3 to 0 eV": 0.27, "0 to 0.3 eV": 0.17, "0 to 1.5 eV": 0.39}, "shares_at_the_fermi_level_percent": {"Hf 5d": 60, "Ni 3d": 16, "Si 3p": 16, "the rest": 9}, "states_at_the_fermi_level_per_eV_per_atom_of_its_element": {"Hf 5d": 0.31, "Ni 3d": 0.16, "Si 3p": 0.054}}, "structure": {"cell": {"a": 7.251, "b": 7.666, "c": 13.277}, "sites": [["Hf", "8f", 0.25, 0.25, 0.25], ["Hf", "8g", 0.2402, 0, 0], ["Ni", "8i", 0, 0, 0.334], ["Si", "8i", 0, 0, 0.173], ["Si", "16m", 0, 0.2412, 0.4138]], "relaxed_in": "r²SCAN", "starting_structure": "a calculated one from the Alexandria database"}, "ground_state": {"method": "r²SCAN", "program": "our DFT code", "energy_above_hull_meV_per_atom": 80, "magnetic_order": "none"}, "notes_on_the_results": {"notes": ["Within 1.5 eV of the Fermi level the density of states, per eV and atom and averaged over about 0.1 eV, is highest (0.63) at +1.20 eV. Within 1.5 eV of the Fermi level it is lowest (0.15) at +0.05 eV."]}, "run_times": {"this_property": ["Our DFT code, r²SCAN single point with density of states (12 atoms, 7×7×7 k-mesh, 14×14×14 k-mesh for the density of states): 57 s on 16 vCPUs (Intel Xeon)."]}}